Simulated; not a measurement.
{"formula": "Ag2FeSnS4", "space_group": "I-42m", "property": "surface energy and band edges", "of": {"face": "(1 1 0)", "terminations": ["Ag2S1.5 (out of Ag2S2), with FeSnS2 at 1.95 Å beneath it as cut", "0.5 S (out of Ag2S2), with FeSnS2 at 1.89 Å beneath it as cut"]}, "method": {"name": "r²SCAN on a slab", "program": "dft"}, "notes": ["The cut shares one plane's atoms unevenly between the two sides, and a face that ends in a whole plane can have very different values.", "The cut breaks 6.4 Ag–S (2.54 Å), 3.2 Sn–S (2.44 Å) and 1.1 Fe–S (2.32 Å) bonds per nm², for the two new faces together.", "The slab's two sides differ, so its energy and stress are their means, and any pair of numbers is in the order of the terminations.", "The slab is bare and stoichiometric. A learned potential (PET-OMat) chose its cut and starting positions, from which r²SCAN relaxed it, with its middle held.", "The values leave out spin–orbit coupling.", "The remaining notes are on the crystal's structure and ground state.", "r²SCAN can choose the wrong magnetic order, or give one to a crystal that really has none."], "caution": "Some of these results are doubtful; see the notes after them.", "values": {"mean_surface_energy_J_per_m2": null, "ionisation_energy_eV": null, "electron_affinity_eV": null}, "structure": {"cell": {"a": 5.542, "c": 11.906}, "sites": [["Ag", "4d", 0, 0.5, 0.25], ["Fe", "2a", 0, 0, 0], ["Sn", "2b", 0, 0, 0.5], ["S", "8i", 0.2407, 0.2407, 0.1139]], "relaxed_in": "r²SCAN", "starting_structure": "a calculated one from the Materials Project", "slab": {"atoms": 80, "thickness_A": 19.6, "surface_cell": {"a": 7.13, "b": 13.18, "gamma": 83.5}}}, "ground_state": {"method": "r²SCAN", "program": "dft", "energy_above_hull_meV_per_atom": 26, "magnetic_order": "antiferromagnetic"}, "notes_on_the_results": {"notes": ["More than 3.5 Å below the face, neighbouring atoms move 0.7 Å against each other as the slab relaxes, so it may no longer be a piece of this crystal. So its figures are unreliable, and none is given as a value.", "The remaining notes are on the crystal's structure and ground state.", "Without a U, the gap in r²SCAN of a compound with moments on an open d shell can be several times too narrow."], "on_the_method": {"known_error": "None applies, since it gives no value."}}, "run_times": {"this_property": ["The learned potential PET-OMat, first guess at the structure, which DFT may not use (16 atoms): 7 s on 4 vCPUs (Intel Xeon).", "The learned potential PET-OMat, screening and relaxations of candidate slabs, 3 runs (at most 96 atoms): from 1.8 min (1 face) to 7.2 min (13 faces) on 16 vCPUs, summing to 11 min.", "r²SCAN relaxation in a fixed cell, 10 runs (spin-polarised, cell with vacuum): from 41 s (32 atoms, 8 k-points, 5 steps) to 9.6 min (64 atoms, 16 k-points, 6 steps) on 16 vCPUs (AMD EPYC), summing to 38 min.", "r²SCAN relaxation in a fixed cell (96 atoms, 16 k-points, spin-polarised, cell with vacuum, 10 steps): 12 min on 32 vCPUs (AMD EPYC).", "r²SCAN single point, 23 runs (spin-polarised): from 16 s (16 atoms, 108 k-points) to 41 min (80 atoms, 40 k-points, cell with vacuum) on 16 vCPUs, summing to 1.9 h.", "r²SCAN single point, 2 runs (96 atoms, 36 k-points, spin-polarised, cell with vacuum): 14 to 28 min each on 32 vCPUs (Intel Xeon).", "r²SCAN single point with band energies, 5 runs (spin-polarised): from 15 s (16 atoms, 64 k-points, bands at 1 k-point) to 8.6 min (80 atoms, 12 k-points, bands at 17 k-points, cell with vacuum) on 16 vCPUs (AMD EPYC), summing to 20 min.", "r²SCAN single point with band energies (16 atoms, 25 k-points, bands at 1 k-point, spin-polarised): 23 s on 4 vCPUs (AMD EPYC).", "HSE06 single point with band energies (16 atoms, 25 k-points, bands at 5 k-points, spin-polarised): 76 s on 16 vCPUs (AMD EPYC).", "HSE06 single point, 3 runs (6 k-points, spin-polarised, cell with vacuum): from 3.8 min (32 atoms) to 12 min (48 atoms) on 16 vCPUs (AMD EPYC), summing to 20 min.", "Together these used 84 vCPU-hours.", "These runs were for 6 cuts of its faces together."]}}